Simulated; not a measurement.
{"formula": "LaCuOTe", "space_group": "P4/nmm", "property": "vacancy", "of": {"defect": "La vacancy", "charge": 0}, "method": {"name": "r²SCAN supercell, relaxed in a fixed cell", "program": "dft", "known_error": "In 25 pure metals the vacancy's energy was 0.3 eV from the measured one on average and up to 1.1 eV off, and five vacancies other than O's in compounds with a gap were 0.2 to 1.1 eV too low; no alloy or metallic compound was checked, and of magnetic compounds only two oxides, whose O vacancies were 0.3 and 0.9 eV too high."}, "notes": ["It is in a supercell of 64 atoms that repeats every 11.8 Å.", "In the compound the chemical potential of La is at most its element's, and wherever it is lower, the vacancy costs less by as much.", "Only the neutral defect was calculated, though in a crystal with a gap a charged one may cost less.", "The values leave out spin–orbit coupling.", "The remaining notes are on the crystal's structure and ground state.", "r²SCAN puts Cu's and Ag's filled d levels too high, so such a compound's gap is typically 0.6 to 1.1 eV too narrow, and can close.", "With spin–orbit coupling a gap in r²SCAN is usually too narrow, so it needn't be nearer the real one than the gap without."], "caution": "Some of these results are doubtful; see the notes after them.", "values": {"formation_energy_with_its_atom_put_in_its_element_eV": 6.86, "the_same_with_no_atom_moved_eV": 9.12, "element_as": "double hcp La (space group P6_3/mmc)", "change_of_net_moment_muB": null}, "structure": {"origin_choice": 2, "cell": {"a": 4.178, "c": 9.376}, "sites": [["La", "2c", 0.25, 0.25, 0.3737], ["Cu", "2a", 0.75, 0.25, 0], ["O", "2b", 0.75, 0.25, 0.5], ["Te", "2c", 0.25, 0.25, 0.8266]], "relaxed_in": "r²SCAN", "starting_structure": "a calculated one from the Materials Project"}, "ground_state": {"method": "r²SCAN", "program": "dft", "energy_above_hull_meV_per_atom": 9, "magnetic_order": "none"}, "notes_on_the_results": {"notes": ["Relaxing moves the nearest atoms: 4 O by 0.29 Å outwards.", "It has no moment in this cell, where both spins share an odd number of electrons equally, though a lone vacancy would have at least one unpaired. The crystal's gap in r²SCAN is 1.48 eV, and the vacancy leaves 3.0 holes in the valence band or near it. Electrons or holes crowd the band of so small a cell, and an estimate of that, 0.18 eV, has been taken off the energy. Even so, the vacancy's energy can lie 0.5 eV from a lone one's.", "Many real oxides, nitrides and halides trap a hole on one or two anions beside a cation's vacancy, and a functional without exact exchange tends to spread it. So such a vacancy's empty levels may lie much deeper in the gap, and nothing here shows that it is a shallow acceptor.", "A learned potential (PET-OMat) gave DFT its first guess, and found no other low minimum by pushing the atoms around this vacancy. Two further starting structures for DFT had a new bond between two of the vacancy's anions, or one anion moved into the empty site. Those gave no clearly lower form. Also relaxed: the same site from a starting structure with bonded anions, 4.50 eV higher (its largest move is O's 0.74 Å and its shortest new contact is O–O at 1.50 Å)."]}, "run_times": {"this_property": ["The learned potential PET-OMat, relaxations of a supercell with a vacancy (63 atoms, 1 defect position): 27 s on 16 vCPUs (Intel Xeon).", "r²SCAN relaxation in a fixed cell, 4 runs (9 k-points): from 28 s (64 atoms, 4 steps) to 4.3 min (63 atoms, 15 steps) on 16 vCPUs, summing to 6.8 min.", "r²SCAN single point, 8 runs: from 30 s (64 atoms, 16 k-points) to 72 s (63 atoms, 9 k-points, spin-polarised) on 16 vCPUs (AMD EPYC), summing to 6.8 min.", "r²SCAN single point, 2 runs: 9 s (8 atoms, 72 k-points) and 62 s (63 atoms, 9 k-points) on 4 vCPUs (AMD EPYC).", "r²SCAN single point (8 atoms, 128 k-points): 7 s on 4 vCPUs (Intel Xeon).", "Together these used 3.8 vCPU-hours.", "Its runs, timed or not, include those on the perfect crystal, but not any shared ones behind its element's energy."]}}